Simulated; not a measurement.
{"formula": "In3CrO6", "space_group": "P2_1/c", "property": "refractive index and optical absorption", "method": {"name": "r²SCAN+U by independent particles, moved to HSE06's gap, without excitons, local fields, phonons or spin–orbit coupling", "program": "dft", "known_error": "We have no test on magnets, and in our tests on 54 other crystals with direct gaps over 1.2 eV, it missed the refractive index measured below the gap by 3% on average."}, "notes": ["In a magnet one shift for all transitions is crude, and those within an ion's own shell, which colour many such crystals, are missing.", "Spin–orbit coupling, which is left out, may change the gap and this spectrum.", "The onsets share the error of HSE06's gap. In our tests on 44 magnetic insulators of 3d metals, HSE06 missed the measured gap, mostly an edge of absorption, by 0.7 eV on average, and was usually too wide.", "The remaining notes are on the crystal's structure and ground state.", "In our tests on oxides, the gap in r²SCAN with a U missed measured ones by 0.5 eV on average, and was about as often too wide as too narrow.", "r²SCAN+U can choose the wrong magnetic order, or give one to a crystal that really has none."], "caution": "The crystal's structure or ground state is in some doubt; see the notes after the results.", "structure": {"cell": {"a": 5.278, "b": 5.473, "c": 9.562, "beta": 124}, "sites": [["In", "2a", 0, 0, 0], ["In", "4e", 0.2256, 0.0589, 0.7486], ["Cr", "2d", 0.5, 0, 0.5], ["O", "4e", 0.1276, 0.1843, 0.4278], ["O", "4e", 0.2413, 0.7021, 0.4197], ["O", "4e", 0.402, 0.0762, 0.264]], "relaxed_in": "r²SCAN+U (U = 1 eV on Cr)", "starting_structure": "a calculated one from the Alexandria database"}, "values": {"refractive_index_at_long_wavelengths": 2.12, "electronic_permittivity": 4.47, "refractive_index_at_589_nm": 2.18, "refractive_index_at_589_nm_by_polarisation": {"at 20° from c": 2.16, "at 14° from a": 2.18, "along b": 2.2}, "birefringence_at_long_wavelengths": 0.04, "birefringence_at_589_nm": 0.035, "abbe_number": null, "onset_of_direct_absorption_at_1_per_μm_eV": 3.6, "onset_above_band_gap_eV": 1.14, "onset_of_direct_absorption_at_10_per_μm_eV": 4.27, "direct_absorption_at_589_nm_per_μm": 0, "efficiency_of_an_ideal_solar_cell_0.5_μm_thick_by_direct_absorption_percent": 2.0}, "ground_state": {"method": "r²SCAN+U", "program": "dft", "energy_above_hull_meV_per_atom": 79, "magnetic_order": "antiferromagnetic"}, "notes_on_the_results": {"notes": ["Every transition is moved up by 1.09 eV, which makes the least direct gap 2.50 eV, as in HSE06. The band gap in HSE06 is 2.46 eV, and without phonons nothing is absorbed between the two.", "The transition across r²SCAN+U's least direct gap is forbidden or nearly so: its Kane energy 2|p|²/m is under 0.01 eV. The first transition at that point whose mean Kane energy is 1 eV or more lies 1.11 eV higher.", "Direct absorption that is under 1 per μm, but can still matter in a thick piece, begins at the least direct gap of 2.50 eV.", "Some polarisation reaches 1 per μm at 3.54 eV, and at 3.73 eV all of them do, a spread of 0.18 eV. The first polarisation lies at 50° from c and the last along a, 74° apart.", "Up to 10 eV, the mean ε₂, smoothed by 0.1 eV, has a peak of 4.8 at 7.6 eV.", "The mean index rises by 0.0519 from 656 to 486 nm, for an Abbe number of 22.7, which doesn't count, since the crystal absorbs at or near those wavelengths.", "Sunlight (AM1.5G) offers 6.7 mA/cm² above the band gap of 2.46 eV, of which a film 500 nm thick on a mirror, with no reflection at its front, absorbs 1.0. With only the radiative loss of a perfect absorber with that gap, a film's efficiency would be 2.0%.", "The remaining notes are on the crystal's structure and ground state.", "Another structure of this formula, one from Alexandria in space group R-3, lies 66 meV per atom below the crystal."]}, "run_times": {"this_property": ["HSE06 single point (40 atoms, 16 k-points, spin-polarised): 75 s on 16 vCPUs (AMD EPYC).", "r²SCAN+U single point with independent-particle optics (40 atoms, 96 k-points, 303 bands, k·p interpolation between the k-points, spin-polarised): 2.8 min on 16 vCPUs (AMD EPYC).", "r²SCAN+U single point with independent-particle optics (40 atoms, 96 k-points, 1 k-point for the optics, 70 empty bands, spin-polarised): 2.9 min on 16 vCPUs (Intel Xeon).", "Together these used 1.8 vCPU-hours."]}}